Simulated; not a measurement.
{"formula": "CaCO3", "space_group": "R-3c", "property": "the elastic constants, and the bulk, shear and Young's moduli, in a hybrid", "method": {"name": "small strains in a hybrid, starting from the crystal as relaxed in r²SCAN0", "program": "dft", "run_in": "r²SCAN0", "as_run": ["The DFT code strained the relaxed crystal in r²SCAN0. Its stresses are corrected for a coarse k-mesh by runs of r²SCAN."], "by_quantity": ["bulk modulus: r²SCAN0, Hill's mean"], "in_general": "The crystal is strained slightly along each independent direction, in the hybrid that relaxed it and its own magnetic order. Each cell's atoms are relaxed on a coarse k-mesh, and r²SCAN's change of stress on a fine one corrects for that, except in a magnetic or correlated insulator, or where a strain nearly closes r²SCAN's gap. The moduli are Hill's means at 0 K. The DFT code relaxes the crystal and each strained cell's atoms, and gives the stresses. Our own scripts combine them and fit the constants."}, "notes": ["The DFT code strained the relaxed crystal in r²SCAN0. Its stresses are corrected for a coarse k-mesh by runs of r²SCAN."], "caution": "Some of these results are doubtful; see the notes after them.", "structure": {"cell": {"a": 4.98, "c": 16.955}, "sites": [["Ca", "6b", 0, 0, 0], ["C", "6a", 0, 0, 0.25], ["O", "18e", 0.2561, 0, 0.25]], "relaxed_in": "r²SCAN0", "starting_structure": "a measured one from the Crystallography Open Database"}, "values": {"bulk_modulus_in_GPa": 86, "shear_modulus_in_GPa": 35, "Young's_modulus_in_GPa": 93}, "notes_on_the_results": {"notes": ["Elastic constants in GPa (atoms relaxed under strains of about 1%, x along a and y in the plane of a and b): C₁₁ = 166, C₁₂ = 67.1, C₁₃ = 62.1, C₃₃ = 92.5, C₄₄ = 37.9, C₁₄ = 22.5.", "A polycrystal, by Hill's mean: bulk modulus 85.6 GPa, shear modulus 35.3 GPa, Young's modulus 93.0 GPa, Poisson's ratio 0.32. The crystal is so anisotropic that the mean is only a rough guide, since Reuss's and Voigt's bounds put the shear modulus between 30.0 and 40.5 GPa.", "Held at the hybrid's lattice and not its own, and with its atoms relaxed, r²SCAN gives a bulk modulus of 87.6 GPa and a shear modulus of 33.4 GPa."]}, "run_times": {"this_calculation": ["r²SCAN relaxation in a fixed cell for the elastic constants (10 atoms, 196 k-points, 4 steps): 22 s on 4 vCPUs (Intel Xeon).", "r²SCAN relaxation in a fixed cell for the elastic constants, 4 runs (10 atoms, 196 k-points): from 12 s to 34 s (both of those: 5 steps) on 16 vCPUs (Intel Xeon), summing to 73 s.", "r²SCAN0 relaxation in a fixed cell for the elastic constants, 4 runs (10 atoms, 25 k-points): from 35 s to 2.5 min (both of those: 4 steps) on 16 vCPUs, summing to 6.3 min.", "r²SCAN single point for the elastic constants, 8 runs (10 atoms): from 6 s (25 k-points) to 15 s (196 k-points) on 4 vCPUs (Intel Xeon), summing to 79 s.", "Together these used 2.1 vCPU-hours."]}}